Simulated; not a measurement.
{"formula": "BiSCl", "space_group": "Pnma", "property": "spin–orbit splittings at the band edges", "method": {"name": "r²SCAN with spin–orbit coupling", "program": "dft", "known_error": "In our tests on 11 semiconductors with no atom heavier than tellurium, r²SCAN's split-off energies were typically 5% under the measured ones (in Carrier and Wei, arXiv:cond-mat/0403409), while its gaps are usually too narrow, and its spin splittings have had only one test against measurement (Sakano et al., arXiv:1205.3005)."}, "notes": ["The bands, and so the gap, were made self-consistent with spin–orbit coupling, with no atom moved.", "The crystal has an inversion, which with time reversal keeps every level twofold, so no band's spins are split.", "Coordinates of k are in the reciprocal axes of the conventional cell.", "The remaining notes are on the crystal's structure and ground state.", "A crystal with this formula and space group has been made, but this one began from another, predicted structure, and needn't have the same arrangement of atoms.", "Without spin–orbit coupling, the gap in r²SCAN+rVV10 of a compound of Pb, Bi or Po can be far wider than the real one, as it is in PbTe and Bi₂Te₃.", "With spin–orbit coupling a gap in r²SCAN+rVV10 is usually too narrow, so it needn't be nearer the real one than the gap without."], "caution": "The crystal's structure or ground state is in some doubt; see the notes after the results.", "values": {"r²SCAN_gap_without_the_coupling_eV": 2.17, "r²SCAN_gap_with_the_coupling_eV": 1.47, "valence_top_at": "near k = (0.5, 0.15, 0.5)", "conduction_bottom_at": "Γ", "valence_spin_splitting_meV": 0, "valence_spin_splitting_coefficient_α_eV_Å": 0, "conduction_spin_splitting_meV": 0, "conduction_spin_splitting_coefficient_α_eV_Å": 0}, "measured": ["Measured: band gap 1.89 eV (experimental value quoted from Springer Materials).", "Measured: band gap 1.89 eV (SbSI type).", "Measured: band gap 1.9 eV (powder)."], "structure": {"cell": {"a": 10.627, "b": 4.066, "c": 7.447}, "sites": [["Bi", "4c", 0.1464, 0.25, 0.1012], ["S", "4c", 0.3962, 0.25, 0.3662], ["Cl", "4c", 0.3823, 0.25, 0.8767]], "relaxed_in": "r²SCAN+rVV10", "starting_structure": "a calculated one from the Open Quantum Materials Database"}, "ground_state": {"method": "r²SCAN+rVV10", "program": "dft", "energy_above_hull_meV_per_atom": 8, "magnetic_order": "none"}, "notes_on_the_results": {"notes": ["Without the coupling, neither edge is a threefold level that lies clear of the other bands, so no split-off energy is given.", "The remaining notes are on the crystal's structure and ground state.", "The crystal's relaxation moved far from the starting structure.", "The crystal lies 8 meV per atom above another structure of this formula, a measured one (COD 8103601) in space group Pnma too but with its atoms arranged differently."]}, "run_times": {"this_property": ["r²SCAN single point, 2 runs (12 atoms): 7 s (36 k-points) and 24 s (120 k-points) on 4 vCPUs (Intel Xeon).", "r²SCAN single point with band energies (12 atoms, 36 k-points, bands at 67 k-points): 8 s on 16 vCPUs (Intel Xeon).", "r²SCAN single point with band energies, 2 runs (12 atoms, 36 k-points): 15 s (bands at 10 k-points) and 19 s (bands at 28 k-points) on 4 vCPUs (Intel Xeon).", "r²SCAN+SOC single point with band energies (12 atoms, 36 k-points, with a search for the band edges over many further k-points): 6 s on 16 vCPUs (AMD EPYC).", "Together these used 8.1 vCPU-minutes."]}}